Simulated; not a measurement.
{"formula": "MnF3", "space_group": "Pbam", "property": "phonon spectrum", "method": {"name": "harmonic phonons by finite displacements in r²SCAN+U", "program": "Our DFT code for the forces and phonopy 4.13 for the interpolation, with our own scripts for the force constants and sums", "known_error": "In our tests of r²SCAN, 11 of 136 crystals with a measured structure had an imaginary mode, and in 7 crystals whose lowest mode was at 20i to 73i cm⁻¹, VASP's lay within 9 cm⁻¹ of it."}, "notes": ["The force constants are from frozen waves at 8 distinct wavevectors, on a superlattice that is at least 7 Å across.", "The zone's boundary is listed only where a wave doubles the cell.", "The dispersion's lines are in the reciprocal axes of the conventional cell, and run from Γ up to the wave that doubles the primitive cell. A point with * is interpolated, which is least sure for the lowest branches, and can make a real mode imaginary. On a superlattice under 10 Å across, a low mode with * can be off by half or more, as one was in our test of HfVGe. Without the LO–TO splitting, its longitudinal modes may be too low at ζ = 0, and any interpolated point is less sure.", "A negative frequency is an imaginary one.", "Wavevectors q are in the reciprocal axes of the conventional cell.", "The remaining notes are on the crystal's structure and ground state.", "In our tests on five chlorides and bromides, the gap in r²SCAN with a U was up to 1.5 eV too narrow. We have tested no fluoride, whose gap may be several eV too narrow.", "r²SCAN+U can choose the wrong magnetic order, or give one to a crystal that really has none."], "caution": "Some of these results are doubtful; see the notes after them.", "structure": {"cell": {"a": 5.32, "b": 5.488, "c": 3.824}, "sites": [["Mn", "2a", 0, 0, 0], ["F", "2b", 0, 0, 0.5], ["F", "4g", 0.2172, 0.311, 0]], "relaxed_in": "r²SCAN+U (U = 1.7 eV on Mn)", "starting_structure": "a calculated one from the Materials Project"}, "values": {"has_imaginary_modes": true, "most_imaginary_frequency_cm-1": -284, "most_imaginary_at": "q = (0, 0, 1/2)", "highest_frequency_cm-1": 631, "optical_frequencies_at_gamma_cm-1": [111, 114, 148, 161, 170, 185, 186, 204, 226, 241, 247, 261, 263, 326, 328, 468, 528, 538, 545, 591, 592], "frequencies_at_zone_boundary_cm-1": {"q = (0, 0, 1/2)": [-284, -58, -58, 80, 91, 109, 154, 157, 195, 204, 216, 233, 258, 269, 271, 312, 312, 393, 436, 489, 530, 533, 589, 589], "q = (1/2, 1/2, 1/2)": [-56, -56, 136, 136, 155, 155, 177, 177, 198, 198, 201, 201, 274, 274, 325, 325, 328, 328, 409, 409, 534, 534, 596, 596], "q = (0, 1/2, 1/2)": [55, 55, 108, 108, 113, 113, 164, 164, 192, 192, 220, 220, 266, 266, 287, 287, 328, 328, 413, 413, 522, 522, 606, 606], "q = (1/2, 0, 1/2)": [58, 58, 77, 77, 108, 108, 134, 134, 218, 218, 235, 235, 267, 267, 275, 275, 319, 319, 412, 412, 522, 522, 614, 614], "q = (1/2, 1/2, 0)": [71, 71, 77, 77, 153, 153, 184, 184, 188, 188, 194, 194, 229, 229, 246, 246, 350, 350, 514, 514, 541, 541, 605, 605], "q = (0, 1/2, 0)": [74, 74, 113, 113, 143, 143, 184, 184, 185, 185, 194, 194, 248, 248, 282, 282, 310, 310, 520, 520, 541, 541, 615, 615], "q = (1/2, 0, 0)": [74, 74, 104, 104, 140, 140, 162, 162, 185, 185, 227, 227, 247, 247, 273, 273, 299, 299, 520, 520, 541, 541, 628, 628]}, "dispersion_cm-1": {"(ζ, 0, 0)": {"ζ = 0": [0, 0, 0, 111, 114, 148, 161, 170, 185, 186, 204, 226, 241, 247, 261, 263, 326, 328, 468, 528, 538, 545, 591, 592], "ζ = 1/8*": [20, 41, 47, 108, 116, 149, 159, 168, 185, 186, 205, 228, 242, 253, 259, 262, 322, 324, 473, 532, 538, 544, 596, 597], "ζ = 1/4*": [39, 77, 77, 100, 127, 150, 152, 167, 185, 186, 209, 233, 246, 252, 259, 268, 310, 316, 486, 536, 539, 544, 609, 609], "ζ = 3/8*": [57, 88, 93, 102, 139, 141, 155, 166, 185, 185, 216, 239, 240, 254, 257, 284, 294, 308, 504, 532, 540, 543, 622, 623], "ζ = 1/2": [74, 74, 104, 104, 140, 140, 162, 162, 185, 185, 227, 227, 247, 247, 273, 273, 299, 299, 520, 520, 541, 541, 628, 628]}, "(0, ζ, 0)": {"ζ = 0": [0, 0, 0, 111, 114, 148, 161, 170, 185, 186, 204, 226, 241, 247, 261, 263, 326, 328, 468, 528, 538, 545, 591, 592], "ζ = 1/8*": [19, 41, 41, 108, 121, 148, 163, 169, 184, 186, 204, 229, 238, 248, 262, 266, 325, 325, 474, 529, 538, 544, 594, 596], "ζ = 1/4*": [38, 75, 77, 100, 140, 145, 164, 171, 184, 185, 203, 222, 234, 259, 263, 273, 318, 321, 489, 529, 539, 544, 601, 606], "ζ = 3/8*": [57, 88, 99, 105, 141, 153, 166, 182, 183, 184, 197, 207, 241, 254, 277, 278, 311, 316, 506, 527, 540, 543, 609, 614], "ζ = 1/2": [74, 74, 113, 113, 143, 143, 184, 184, 185, 185, 194, 194, 248, 248, 282, 282, 310, 310, 520, 520, 541, 541, 615, 615]}, "(0, 0, ζ)": {"ζ = 0": [0, 0, 0, 111, 114, 148, 161, 170, 185, 186, 204, 226, 241, 247, 261, 263, 326, 328, 468, 528, 538, 545, 591, 592], "ζ = 1/8*": [29, 29, 96, 116, 124, 134, 138, 160, 169, 206, 225, 230, 243, 245, 261, 284, 324, 327, 457, 471, 545, 566, 591, 592], "ζ = 1/4*": [48, 54, 81, 87, 96, 110, 158, 162, 165, 211, 217, 239, 248, 253, 260, 320, 322, 342, 381, 478, 545, 562, 590, 591], "ζ = 3/8*": [-223, -30, -21, 73, 86, 109, 155, 158, 195, 196, 217, 235, 259, 263, 265, 315, 315, 382, 407, 486, 539, 542, 589, 589], "ζ = 1/2": [-284, -58, -58, 80, 91, 109, 154, 157, 195, 204, 216, 233, 258, 269, 271, 312, 312, 393, 436, 489, 530, 533, 589, 589]}}, "density_of_states": {"bin_width_cm-1": 40, "percent_of_modes": [1, 4, 10, 11, 11, 11, 13, 6, 5, 2, 3, 2, 4, 7, 2, 7], "percent_imaginary": 2.2}, "mean_frequency_cm-1": null, "zero_point_energy_meV_per_atom": null, "vibrational_entropy_J_per_K_mol_atoms": null, "isochoric_heat_capacity_J_per_K_mol_atoms": null}, "ground_state": {"method": "r²SCAN+U", "program": "our DFT code", "energy_above_hull_meV_per_atom": 13, "magnetic_order": "ferromagnetic"}, "notes_on_the_results": {"notes": ["With so small a gap the electrons are smeared by 0.15 eV, as a metal's are, which can put some of them across it.", "The band gap in r²SCAN+U is too small for Born charges, so the LO–TO splitting is left out near Γ, and the top of each band of modes may be too low. So may the highest frequency, and any gap between the bands may be too wide or not be real.", "There are imaginary modes at 2 of the 8 wavevectors that were calculated. The lowest calculated mode is 284i cm⁻¹ at q = (0, 0, 1/2). It has 100% of its kinetic energy on F. F moves furthest. So the crystal, as calculated, would distort at 0 K.", "The sums over the modes don't count as values, since they need every mode to be real. With every imaginary mode, which is 2.2% of all, taken as a real one of the same size, the sums over the zone give a mean frequency of 279 cm⁻¹, a zero-point energy of 51.9 meV per atom, and at 298 K an entropy of 24.9 and a heat capacity of 20.9 J/(K·mol of atoms). The lowest gap in the spectrum runs from 568 to 589 cm⁻¹.", "The forces are those of its calculated ferromagnetic order at 0 K.", "The remaining notes are on the crystal's structure and ground state.", "The crystal lies 13 meV per atom above another structure of this formula, a measured one (COD 2310706) in space group C2/c.", "The gap depends on the magnetic order: on the k-points of the final runs in r²SCAN+U, an order with opposed spins at +10.6 meV per Mn has a gap about 1.4 eV wider than the given order's."]}, "run_times": {"this_property": ["Our DFT code, r²SCAN+U single point, 44 runs (spin-polarised): from 13 s (8 atoms, 960 k-points) to 2.7 min (16 atoms, 480 k-points) on 16 vCPUs, summing to 61 min.", "phonopy, phonon spectrum and thermal properties from given force constants (8 atoms): 1 s on 4 vCPUs (Intel Xeon).", "phonopy, phonon density of states from given force constants (8 atoms): 1 s on 4 vCPUs (Intel Xeon).", "phonopy, phonon dispersion from given force constants (8 atoms): 1 s on 4 vCPUs (Intel Xeon).", "Together these used 16 vCPU-hours."]}}